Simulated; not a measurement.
{"formula": "BaMg2V2O8", "space_group": "I4_1/acd", "property": "refractive index and optical absorption", "method": {"name": "r²SCAN by independent particles, moved to HSE06's gap, without excitons, local fields, phonons or spin–orbit coupling", "program": "dft", "known_error": "In our tests on 54 crystals with direct gaps over 1.2 eV, it missed the refractive index measured below the gap by 3% on average, while Abbe numbers were about a quarter too high, and absorption near the edge was often only half the measured."}, "notes": ["The onsets share the error of HSE06's gap. In our tests on 35 oxides of early transition metals to which it gave over 4 eV, HSE06's gap was always wider than the measured one, mostly an edge of absorption, by 1.0 eV on average.", "The remaining notes are on the crystal's structure and ground state.", "In our tests on thirteen oxides of pentavalent V, the gap in r²SCAN was from 13% narrower than the measured one to 30% wider, and more often wider."], "values": {"refractive_index_at_long_wavelengths": 1.98, "electronic_permittivity": 3.91, "refractive_index_at_589_nm": 2.02, "refractive_index_at_589_nm_by_polarisation": {"across c": 2.04, "along c": 2.0}, "birefringence_at_long_wavelengths": 0.039, "birefringence_at_589_nm": 0.042, "abbe_number": 30, "onset_of_direct_absorption_at_1_per_μm_eV": 5.27, "onset_above_band_gap_eV": 0.05, "onset_of_direct_absorption_at_10_per_μm_eV": 5.31, "direct_absorption_at_589_nm_per_μm": 0, "efficiency_of_an_ideal_solar_cell_0.5_μm_thick_by_direct_absorption_percent": 0.0}, "structure": {"origin_choice": 2, "cell": {"a": 12.41, "c": 8.459}, "sites": [["Ba", "8a", 0, 0.25, 0.375], ["Mg", "16f", 0.168, 0.418, 0.125], ["V", "16e", 0.0809, 0, 0.25], ["O", "32g", 0.0017, 0.087, 0.654], ["O", "32g", 0.1588, 0.073, 0.3825]], "relaxed_in": "r²SCAN", "starting_structure": "a measured one from the Crystallography Open Database"}, "ground_state": {"method": "r²SCAN", "program": "dft", "energy_above_hull_meV_per_atom": 0, "magnetic_order": "none"}, "notes_on_the_results": {"notes": ["Every transition is moved up by 1.22 eV, which makes the least direct gap 5.27 eV, as in HSE06. The band gap in HSE06 is 5.22 eV, and without phonons nothing is absorbed between the two.", "The transition across r²SCAN's least direct gap, at Γ, is forbidden or nearly so: its Kane energy 2|p|²/m is under 0.01 eV. The first transition at that point whose mean Kane energy is 1 eV or more lies 0.21 eV higher. But absorption is strong just above that gap, so the transition across the least direct gap doesn't describe the edge.", "The polarisations' onsets lie close together: their spread, from where one reaches 1 per μm to where all do, is 0.05 eV.", "Up to 12 eV, the mean ε₂, smoothed, has peaks of 6.0 at 5.9 eV, 4.9 at 7.3 eV and 5.9 at 8.5 eV."]}, "run_times": {"this_property": ["HSE06 single point with band energies (52 atoms, 3×3×3 k-mesh, bands at 5 k-points): 67 s on 32 vCPUs (AMD EPYC).", "r²SCAN single point with independent-particle optics, 2 runs (52 atoms, 32 k-points): 31 s (1 k-point for the optics, 145 empty bands) and 15 min (204 empty bands) on 16 vCPUs (AMD EPYC).", "Together these used 4.9 vCPU-hours."]}}